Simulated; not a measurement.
{"formula": "Ge4Se3S", "space_group": "Pmn2_1", "property": "orbital make-up of the electronic states", "method": {"name": "r²SCAN, with Löwdin's projections of the states", "program": "our DFT code", "known_error": "In our tests on 61 crystals, our DFT code and VASP agreed within 0.05 eV on a centre and 1 point on a share nine times in ten, but another choice of orbitals often changes a share by 10 to 60% of itself, and typically moves a centre by 0.1 eV, or by 0.3 for an early metal's d and 0.7 for a metal's p."}, "notes": ["Our DFT code projects the states on free atoms' orbitals, made orthogonal by Löwdin's method, and our own script averages over energy, so counts and shares are approximate.", "A shell's centre is the mean energy of the middle 80% of its filled states, over all its element's atoms, and its marks are the means around their 10% and 90% points. Its count includes its share of the bonds, so a formally empty shell has one too.", "Energies are from the valence-band top, and states are counted down to −17 eV. A shell may have gaps between its marks, so its centre is a mean and needn't be a level. Weight in a distant band can pull a mark far out, and the centre too.", "The shares of the highest filled and the lowest empty state are means over any states that are degenerate with them. Those within 0.3 eV can differ, since a flatter band nearby can outweigh that state.", "The rest of the states lies in shells that aren't named, such as most elements' outer s, or in no orbital, as between the atoms.", "These states are calculated without spin–orbit coupling, which would split Se 4p."], "values": {"filled_shells": {"Ge 4s": {"electrons_per_atom": 1.9, "centre_eV": -7.05, "lower_mark_eV": -10.9, "upper_mark_eV": -1.1}, "Ge 4p": {"electrons_per_atom": 1.9, "centre_eV": null, "lower_mark_eV": null, "upper_mark_eV": -1.2}, "Se 4p": {"electrons_per_atom": 4.3, "centre_eV": -3.39, "lower_mark_eV": -7.4, "upper_mark_eV": -1.0}, "S 3p": {"electrons_per_atom": 4.5, "centre_eV": -3.64, "lower_mark_eV": -7.5, "upper_mark_eV": -1.3}}, "shares_within_0.3_eV_of_the_valence_band_top_percent": {"Se 4p": 43, "Ge 4s": 26, "Ge 4p": 19, "S 3p": 8, "the rest": 4}, "shares_within_0.3_eV_of_the_conduction_band_bottom_percent": {"Ge 4p": 71, "Se 4p": 7, "Ge 4s": 3, "S 3p": 2, "the rest": 17}, "shares_of_the_highest_filled_state_percent": {"Se 4p": 45, "Ge 4s": 28, "Ge 4p": 16, "S 3p": 7, "the rest": 4}, "shares_of_the_lowest_empty_state_percent": {"Ge 4p": 70, "Se 4p": 7, "S 3p": 2, "Ge 4s": 2, "the rest": 18}}, "structure": {"cell": {"a": 11.241, "b": 5.733, "c": 5.728}, "sites": [["Ge", "2a", 0, 0.2074, 0], ["Ge", "2a", 0, 0.7789, 0.4755], ["Ge", "4b", 0.2488, 0.7232, 0.9951], ["Se", "2a", 0, 0.2253, 0.5438], ["Se", "4b", 0.2499, 0.2703, 0.0458], ["S", "2a", 0, 0.7881, 0.0502]], "relaxed_in": "r²SCAN", "starting_structure": "a calculated one from the Alexandria database"}, "ground_state": {"method": "r²SCAN", "program": "our DFT code", "energy_above_hull_meV_per_atom": 94, "magnetic_order": "none"}, "notes_on_the_results": {"notes": ["Part of Ge 4p lies far down, among the s bands, which pull its lower mark down to −12.7 eV, and can pull its centre too, which comes out at −4.31 eV, so neither is given as a value.", "The remaining notes are on the crystal's structure and ground state.", "At its size, the gap in r²SCAN is typically 20 to 40% too narrow, by our tests, and can be under half the real one."]}, "run_times": {"this_property": ["Our DFT code, r²SCAN single point with density of states (16 atoms, 75 k-points, 500-point k-mesh for the density of states): 59 s on 16 vCPUs (AMD EPYC)."]}}